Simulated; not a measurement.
{"reaction": "SnH3(OH) → SnH2 + H2O", "what": "Reductive elimination of H–OH from trihydrido(hydroxo)tin, in the gas", "ligands": {"OH": "hydroxo"}, "about": "Each species is calculated as one uncharged molecule in vacuum, in its lowest form found, whatever its form in a real solid, liquid or vapour. Molecules are chosen to fill series, and some have never been made.", "series": ["Reductive elimination of H–OH from MH3(OH), in the gas", "Reductive elimination of H–X from SnH3X, in the gas"], "method": {"program": "The DFT code, in Gaussian basis sets, with all electrons and scalar relativity (X2C).", "structures": "Shapes, conformers and spins were searched with the learned potential OrbMol-v2. The lowest few of each spin were then relaxed in PBE0-D3(BJ), which also gave the harmonic vibrations. That used x2c-TZVPPall on C and H, and the energies' basis on other atoms.", "energies": "Single points on those structures, each with a search for lower electronic states, in x2c-TZVPPall (quadruple zeta from K on) with added diffuse functions, and with no counterpoise correction. Open shells are unrestricted, and so is a singlet where that lowers it. Each species has the spin that is lowest in ωB97M-V, which is the main method. ωB97M(2) is a double hybrid.", "CCSD(T)": "On restricted Hartree–Fock orbitals, in x2c-TZVPPall, plus MP2's change on going to x2c-QZVPPall with added diffuse functions. Hf to Hg instead have cc-pwCVTZ-PP and cc-pwCVQZ-PP, with core potentials. The valence is correlated, with any shells just under it, and the rest is frozen. It isn't extrapolated to a complete basis.", "thermal_terms": "An ideal gas at 1 bar, of rigid rotors with PBE0-D3(BJ)'s unscaled harmonic vibrations. The entropy of modes under about 100 cm⁻¹ is damped by Grimme's formula. Only one conformer counts, so entropies and free energies of floppy molecules are rough. All the methods share these terms, and the spin–orbit shift.", "charges_and_bond_orders": "Intrinsic charges and spin populations come from the DFT code's own form of intrinsic atomic orbitals, and bond orders are Wiberg–Mayer indices in similar orbitals.", "spin_orbit_coupling": "Its shift is that of self-consistent two-component PBE0, in a triple-zeta basis with spin–orbit core potentials on heavy atoms. A light degenerate radical has its first-order lowering instead, and a free F, Cl or Br atom has its hydride's shift plus that lowering (an atom's from the DFT code's built-in PBE atom)."}, "check_against_measurements": "This reaction counts as unchecked, as the check had too few cases like it. On 16 measured enthalpies of reductive elimination (of H2, CH4, SiH4 or a halogen, mostly from groups 13 and 14), ωB97M-V is off by a mean of 11 kJ/mol (3.7%), and passes the marks that were set beforehand.", "check_of_the_search": "Of 139 random reactions that were searched again, with 2.5 times the effort and other random starts, 0 of 263 species and 2 of 32 saddles came out over 4 kJ/mol lower. The largest fall in a barrier was 41 kJ/mol (13%). The reaction enthalpies moved by a mean of 0.1 kJ/mol (0.04%). That leaves out 1 whose repeat hadn't ended.", "products_less_reactants": {"enthalpy_at_298_K_kJ_per_mol": {"ωB97M-V": 89.6, "PBE0-D3(BJ)": 90.0, "r²SCAN-D4": 101.9, "ωB97M(2)": 94.3, "CCSD(T)": 84.1}, "agreement": "The 5 values agree on its sign. They span 18 kJ/mol, or 20% of ωB97M-V's.", "its_parts_kJ_per_mol": {"ωB97M-V electronic energy": 89.7, "spin–orbit shift": -1.3, "PBE0-D3(BJ) zero-point energy": -4.4, "heating to 298 K": 5.6}, "PBE0-D3(BJ)_entropy_at_298_K_J_per_mol_K": 131, "ωB97M-V_Gibbs_energy_at_1_bar_kJ_per_mol": {"298 K": 51, "500 K": 24, "700 K": -2}, "D3(BJ)_dispersion's_part_of_PBE0's_value_kJ_per_mol": 3.3}, "barrier": {"path": "One step, in the reactant's spin, in which a hydrogen moves from the centre to the ligand, which leaves. No other mechanism was searched, and one may be faster.", "search": "It's the lowest found in 16 tries with the learned potential OrbMol-v2, refined in PBE0-D3(BJ). It was followed downhill to both sides in PBE0-D3(BJ) too.", "check_against_measurements": "This reaction counts as unchecked, as the check had too few cases like it. A check on 9 measured activation energies (of β-hydride elimination from alkyls of B, Al and Ga, and of the decay of SiH4, Si2H6 and GeH4) missed its marks, as only 5 gave a saddle in PBE0. With ωB97M-V added for such saddles, 9 of the same cases give one, and ωB97M-V is off by a mean of 10 kJ/mol (6.3%), and most on Si2H6, whose saddle lies under its products. Its changes between like molecules are 83% off, and too few are clear for a verdict.", "from_the_separate_reactants_to_the_saddle_without_tunnelling": {"enthalpy_at_298_K_kJ_per_mol": {"ωB97M-V": 207.6, "PBE0-D3(BJ)": 193.1, "r²SCAN-D4": 183.3, "ωB97M(2)": 208.6, "CCSD(T)": 201.8}, "agreement": "The 5 values agree on its sign. They span 25 kJ/mol, or 12% of ωB97M-V's.", "its_parts_kJ_per_mol": {"ωB97M-V electronic energy": 214.6, "spin–orbit shift": -0.3, "PBE0-D3(BJ) zero-point energy": -5.8, "heating to 298 K": -0.9}, "PBE0-D3(BJ)_entropy_at_298_K_J_per_mol_K": -1, "ωB97M-V_Gibbs_energy_at_1_bar_kJ_per_mol": {"298 K": 208, "500 K": 208, "700 K": 208}, "D3(BJ)_dispersion's_part_of_PBE0's_value_kJ_per_mol": 0.0}, "saddle_in_PBE0-D3(BJ)": {"imaginary_wavenumber_cm⁻¹": 1386, "breaking": [{"bond": "Sn–H", "length_Å": 1.765, "order": 0.73}, {"bond": "Sn–O", "length_Å": 2.169, "order": 0.67}], "forming": [{"bond": "O–H", "length_Å": 1.483, "order": 0.23}], "moving_hydrogen's_intrinsic_charge_e": 0.14, "centre's_intrinsic_charge_e": 0.6, "atoms_Å": "Sn 0.000 0.000 0.000; H -0.947 -1.014 -1.026; H 1.428 -0.907 0.309; H -0.138 1.760 -0.017; O 0.674 1.638 -1.252; H 0.093 1.800 -2.002"}}, "rates": {"method": "Transition-state theory for this one path, with no tunnelling or recrossing. It's capped where the step or its reverse would outrun the collisions of hard spheres 5 Å across. It's the forward rate alone, in the high-pressure limit, so a small molecule at a reactor's pressure can be far slower, and a surface far faster. The rates aren't checked against measurements, and an error of 10 kJ/mol changes one 8-fold at 300 °C. The methods share their entropies, whose error can be tenfold too, and isn't in the spread.", "200 °C": {"log10_of_the_rate_per_s": {"ωB97M-V": -10.0, "PBE0-D3(BJ)": -8.4, "r²SCAN-D4": -7.3, "ωB97M(2)": -10.1, "CCSD(T)": -9.3}, "spread_across_methods_in_powers_of_ten": 2.8, "in_ωB97M-V": {"set_by": "the saddle", "ΔH_kJ_per_mol": 207, "log10_of_the_prefactor_of_exp(−ΔH/RT)_per_s": 12.9}}, "300 °C": {"log10_of_the_rate_per_s": {"ωB97M-V": -5.9, "PBE0-D3(BJ)": -4.6, "r²SCAN-D4": -3.7, "ωB97M(2)": -6.0, "CCSD(T)": -5.3}, "spread_across_methods_in_powers_of_ten": 2.3, "in_ωB97M-V": {"set_by": "the saddle", "ΔH_kJ_per_mol": 206, "log10_of_the_prefactor_of_exp(−ΔH/RT)_per_s": 12.9}}, "400 °C": {"log10_of_the_rate_per_s": {"ωB97M-V": -3.0, "PBE0-D3(BJ)": -1.9, "r²SCAN-D4": -1.1, "ωB97M(2)": -3.1, "CCSD(T)": -2.6}, "spread_across_methods_in_powers_of_ten": 2.0, "in_ωB97M-V": {"set_by": "the saddle", "ΔH_kJ_per_mol": 206, "log10_of_the_prefactor_of_exp(−ΔH/RT)_per_s": 13.0}}}, "species": [{"species": "SnH3(OH)", "name": "trihydrido(hydroxo)tin", "formula": "H4OSn", "spin": "singlet", "starts_relaxed": {"by the learned potential": 24, "by DFT, until clearly higher": 3}, "in_PBE0-D3(BJ)": {"bonds_to_the_centre": [{"ligand": "H", "count": 2, "distances_Å": {"Sn–H": 1.71}, "bond_order": 0.91, "relaxed_force_constant_N_per_m": 218, "ligand's_intrinsic_charge_e": -0.16}, {"ligand": "H", "count": 1, "distances_Å": {"Sn–H": 1.7}, "bond_order": 0.94, "relaxed_force_constant_N_per_m": 228, "ligand's_intrinsic_charge_e": -0.14}, {"ligand": "OH", "count": 1, "distances_Å": {"Sn–O": 1.974}, "bond_order": 0.75, "relaxed_force_constant_N_per_m": 318, "ligand's_intrinsic_charge_e": -0.5}], "angles_degrees": {"H–Sn–H": [111, 113], "H–Sn–O": [103, 108]}, "centre's_charge_e": {"intrinsic": 0.96, "Bader": 1.68}, "dipole_moment_D": 1.69, "highest_filled_level_eV": -8.26, "orbital_gap_eV": 7.51, "zero_point_energy_kJ_per_mol": 86.5, "entropy_at_298_K_J_per_mol_K": 287, "strongest_harmonic_infrared_bands_[cm⁻¹,km/mol]": [[495, 88], [611, 135], [699, 152], [1935, 285], [1979, 120]], "atoms_Å": "Sn 0.000 0.000 0.000; H -1.239 -0.992 -0.638; H 1.416 -0.910 0.309; H -0.509 0.907 1.345; O 0.432 1.390 -1.333; H 0.744 1.036 -2.166"}}, {"species": "SnH2", "name": "tin dihydride", "formula": "H2Sn", "spin": "singlet", "spins_tried": ["singlet", "triplet"], "starts_relaxed": {"by the learned potential": 18, "by DFT, until clearly higher": 6}, "in_PBE0-D3(BJ)": {"bonds_to_the_centre": [{"ligand": "H", "count": 2, "distances_Å": {"Sn–H": 1.774}, "bond_order": 0.97, "relaxed_force_constant_N_per_m": 176, "ligand's_intrinsic_charge_e": -0.16}], "angles_degrees": {"H–Sn–H": [91]}, "centre's_charge_e": {"intrinsic": 0.32, "Bader": 0.84}, "dipole_moment_D": 0.67, "highest_filled_level_eV": -6.62, "orbital_gap_eV": 3.63, "zero_point_energy_kJ_per_mol": 25.4, "entropy_at_298_K_J_per_mol_K": 230, "strongest_harmonic_infrared_bands_[cm⁻¹,km/mol]": [[786, 76], [1730, 846]], "atoms_Å": "Sn 0.000 0.000 0.000; H 1.169 0.105 -1.330; H 1.075 -1.102 0.882"}}, {"species": "H2O", "name": "water", "formula": "H2O", "smiles": "O", "spin": "singlet"}], "run_times": ["search over shapes, conformers and spins, with the learned potential OrbMol-v2, 3 runs (3 to 6 atoms): 13 to 18 s each on 4 vCPUs (AMD EPYC).", "PBE0-D3(BJ) relaxations and vibrations, in the DFT code, 3 runs (3 to 6 atoms): 7 to 59 s each on 4 vCPUs (AMD EPYC).", "single points in four functionals, with PBE0's charges and bond orders, in the DFT code, 4 runs (3 to 6 atoms): 13 to 34 s each on 4 vCPUs (AMD EPYC).", "PBE0 single points without and with spin–orbit coupling, in the DFT code, 4 runs (3 to 6 atoms): 3 to 4 s each on 4 vCPUs (AMD EPYC).", "CCSD(T) in a triple-zeta basis, and MP2 in a quadruple-zeta one, in the DFT code, 2 runs (6 atoms): 11 to 16 s each on 8 vCPUs (AMD EPYC).", "CCSD(T) in a triple-zeta basis, and MP2 in a quadruple-zeta one, in the DFT code, 2 runs (3 atoms): 3 to 6 s each on 4 vCPUs (AMD EPYC).", "search for the saddle point, with the learned potential OrbMol-v2 (6 atoms): 87 s on 4 vCPUs (AMD EPYC).", "PBE0-D3(BJ) saddle search and vibrations, in the DFT code (6 atoms): 79 s on 4 vCPUs (AMD EPYC)."]}